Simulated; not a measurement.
{"material": "amorphous SiO₂/largely crystalline HfO₂ with an oxide layer of 75% Mg and 25% V", "family": "dipole layers between amorphous silica and largely crystalline hafnia", "design": {"dopant": "V", "codopant": "Mg", "share": 75}, "added_cations_1e14_per_cm2": {"Mg": 5.44, "V": 1.81}, "method": "Learned potentials made this structure. NEP89 quenched the two films, and PET-MAD relaxed them, and then, with every mass set to 25 u, melted the middle of the stack at 5000 K, held it at 3200 K for 4.5 ps, cooled it to 1400 K in 9 ps and then to 100 K, and relaxed it. r²SCAN at 500 eV (PAW, Γ point, dipole correction) then relaxed it for up to 12 steps, towards 0.12 eV/Å. Atoms tagged 0 stayed where the potentials put them, and those tagged 2 moved as one body. The undoped stacks' and crystalline oxides' values were calculated beforehand in the DFT code, with the same PAW files. A threshold shift is the vacuum step of a blank, which is the same stack with a layer of HfO₂, less this stack's.", "check_against_measurements": "This method missed its check: for six elements, differences between mean shifts were 0.32 V off, where 0.25 was allowed and predicting no change gives 0.44. That supports a large change's direction, and not its size. The other quantities are unchecked. No measured shift was compared for V.", "limits": "There is no silicon channel, gate metal or fixed charge, and the layer was put at the interface by hand. The potentials have no explicit long-range electrostatics. PET-MAD's energies favour large dipoles more than r²SCAN's do, so it probably exaggerates differences between layers. The slab's free faces can set its gap. The melt's height is fixed by an assumed volume for each oxide, which the added thickness mostly repeats.", "note": "This is one small glass. Its step scatters from glass to glass by 0.6 to 1.2 V, depending on the layer, so only the mean of many is a prediction. A state's shares are as the DFT code divides it among the atoms, and another division would give other shares.", "zero_of_the_shifts": "The blank only adds HfO₂ to HfO₂, which should shift nothing, yet its vacuum step lies 0.26 ± 0.05 V from that of the stack with no layer, for an unknown cause. So the zero of these shifts is unsure by about that much, and those from the blank were mostly more negative than the measured ones.", "threshold_shift_of_all_cells_V": {"mean": -0.298, "standard_error": 0.081, "cells": 127, "mean_from_the_stack_with_no_layer": -0.029}, "r2SCAN": {"vacuum_step_hafnia_less_silica_eV": -1.554, "slab_gap_eV": 2.338, "highest_filled_state_shares": {"O": 0.95, "Si": 0.0, "Hf": 0.04, "Mg": 0.01, "V": 0.0}, "lowest_empty_state_shares": {"O": 0.27, "Si": 0.01, "Hf": 0.03, "Mg": 0.0, "V": 0.69}, "threshold_shift_V": 0.603, "largest_force_left_eV_per_angstrom": 0.095, "dopants": {"Mg": {"effective_coordination_number": 3.99, "oxygen_bond_angstrom": 1.983, "share_of_its_oxygens_on_Si": 0.67, "share_of_its_oxygens_on_Hf": 0.52}, "V": {"effective_coordination_number": 3.96, "oxygen_bond_angstrom": 1.728, "share_of_its_oxygens_on_Si": 0.22, "share_of_its_oxygens_on_Hf": 0.67}}, "Si_O_Si_bridges": 41, "oxygens_on_one_Si": 15, "O_O_bonds": 0}, "structure_from_the_learned_potentials": {"cell_angstrom": [10.5, 10.5, 28.0], "elements": "O O O O Si O O Si O O O Si O O Si O O Si O O O O O O O O O O Si O Si O Si O O Si O Si O O O O Si O Si O O Si O O Si Si Si O O Si O O O O O Si Si O Si Si O Si Si Si O O O O O O O O O O Hf Hf Hf Hf Hf O Hf O O Hf Hf O O O O O O O O Hf O O O Hf Hf O Hf O O Hf Hf O Hf O O Hf O O O O O O Hf O O Hf Hf Hf O O Hf Hf Hf O Hf O O O O O O O O O Mg O O O V O Mg O V O Mg O Mg Mg O O Mg O O", "tags": "0100001010110000100011001011011001110111011010101010100011111110001101102121212122212111221212222211221212211112222121111221121121112222111112211111111111111111111", "positions_angstrom": [[1.927, 1.31, 7.481], [7.153, 8.019, 9.679], [3.949, 4.829, 5.71], [0.362, 1.265, 5.36], [1.901, 1.433, 5.848], [4.692, 8.739, 5.226], [1.926, 2.78, 14.245], [2.369, 4.428, 5.84], [10.456, 8.482, 15.178], [0.579, 6.617, 7.284], [3.084, 9.462, 11.18], [7.824, 7.046, 13.442], [9.398, 4.539, 7.061], [5.057, 4.369, 7.911], [8.849, 8.543, 5.906], [2.846, 0.21, 5.334], [0.533, 8.118, 12.239], [0.757, 1.27, 8.598], [10.086, 7.746, 5.185], [2.122, 8.178, 5.705], [8.994, 0.831, 12.652], [0.32, 3.433, 11.9], [7.41, 8.107, 5.273], [7.438, 3.297, 8.286], [5.019, 2.856, 9.938], [5.612, 6.641, 6.52], [4.474, 8.011, 9.436], [2.944, 1.394, 10.481], [5.364, 5.053, 6.48], [0.946, 0.327, 12.024], [3.635, 2.801, 10.799], [6.166, 9.104, 7.344], [8.04, 3.655, 6.809], [2.578, 4.005, 10.446], [0.127, 4.925, 9.368], [8.637, 8.422, 9.093], [9.86, 1.13, 7.793], [8.25, 2.177, 13.314], [3.905, 2.807, 12.398], [0.518, 2.46, 9.668], [2.357, 2.89, 5.287], [8.432, 9.972, 9.738], [7.206, 4.582, 11.896], [6.804, 4.389, 5.999], [0.939, 4.176, 10.595], [1.598, 4.3, 7.296], [3.634, 7.02, 11.878], [5.981, 8.136, 6.036], [6.462, 9.697, 11.8], [1.528, 5.65, 5.085], [3.469, 3.379, 13.858], [9.491, 1.085, 6.206], [6.064, 3.808, 9.113], [8.904, 10.156, 5.754], [3.611, 9.394, 7.532], [0.962, 7.053, 5.767], [8.067, 6.005, 12.193], [9.782, 7.607, 9.908], [6.642, 4.744, 10.356], [1.08, 10.435, 9.504], [6.842, 3.533, 16.382], [6.864, 9.575, 10.299], [3.344, 7.967, 10.595], [8.875, 8.168, 7.48], [4.966, 9.235, 8.423], [0.256, 5.11, 7.799], [1.9, 7.57, 9.946], [0.562, 7.267, 10.817], [3.306, 9.262, 5.932], [2.039, 0.117, 10.827], [5.663, 10.303, 9.418], [8.444, 2.309, 5.986], [2.622, 6.6, 22.853], [2.88, 0.217, 19.219], [2.617, 1.351, 22.856], [1.459, 8.45, 17.743], [6.119, 9.04, 22.911], [9.602, 0.191, 19.156], [4.366, 1.39, 20.901], [0.724, 5.796, 14.337], [9.62, 5.229, 21.381], [4.37, 2.644, 22.485], [0.871, 7.892, 22.483], [0.684, 1.984, 18.632], [7.868, 7.893, 22.483], [2.777, 5.91, 19.084], [10.076, 9.262, 17.662], [8.11, 8.726, 17.318], [7.869, 1.393, 20.9], [0.87, 2.642, 22.484], [7.81, 1.219, 18.839], [2.62, 9.041, 22.915], [9.818, 7.986, 19.12], [0.871, 4.114, 21.095], [0.866, 1.392, 20.899], [2.62, 3.792, 22.913], [9.618, 6.597, 22.853], [7.867, 6.642, 20.898], [5.857, 10.034, 15.402], [2.801, 9.886, 17.423], [6.118, 6.599, 22.853], [9.62, 3.788, 22.906], [8.393, 8.574, 13.346], [2.622, 10.479, 21.386], [10.189, 9.696, 13.274], [6.119, 1.35, 22.856], [6.119, 5.229, 21.382], [0.809, 2.7, 16.659], [9.161, 5.337, 19.23], [8.044, 7.106, 18.823], [6.132, 9.495, 17.399], [7.869, 9.366, 21.095], [6.12, 10.479, 21.386], [9.62, 9.037, 22.906], [6.12, 3.791, 22.91], [7.65, 4.184, 18.353], [4.367, 6.64, 20.896], [6.2, 7.906, 18.807], [6.185, 5.354, 19.259], [0.848, 0.406, 17.382], [6.286, 2.69, 18.901], [4.369, 4.114, 21.096], [4.369, 7.891, 22.483], [7.685, 5.87, 17.167], [7.971, 3.121, 11.954], [7.87, 2.644, 22.484], [5.931, 1.653, 15.72], [6.534, 5.373, 15.616], [4.37, 9.364, 21.096], [2.532, 2.769, 18.802], [4.283, 1.892, 18.95], [4.569, 6.604, 18.527], [9.621, 10.479, 21.383], [0.873, 9.365, 21.097], [2.62, 5.228, 21.383], [7.869, 4.115, 21.094], [6.166, 0.043, 19.253], [5.016, 5.88, 16.677], [4.629, 0.852, 17.278], [6.293, 7.021, 14.026], [8.556, 6.322, 14.767], [9.62, 1.347, 22.856], [0.868, 6.64, 20.899], [4.238, 8.507, 17.493], [0.998, 6.786, 18.853], [3.355, 4.996, 13.729], [0.121, 0.58, 14.746], [9.12, 3.061, 14.295], [1.319, 1.538, 15.489], [4.465, 2.829, 14.994], [2.07, 6.255, 12.921], [10.478, 6.391, 16.9], [10.231, 6.765, 15.337], [6.927, 1.486, 13.965], [6.717, 9.922, 13.629], [0.882, 5.764, 11.435], [0.248, 3.89, 13.779], [4.874, 6.049, 12.965], [7.373, 0.805, 16.986], [2.643, 0.492, 15.645], [10.117, 1.725, 11.271], [6.155, 4.594, 13.128], [9.187, 2.749, 18.569]]}, "structure_after_r2SCAN": {"cell_angstrom": [10.5, 10.5, 28.0], "elements": "O O O O Si O O Si O O O Si O O Si O O Si O O O O O O O O O O Si O Si O Si O O Si O Si O O O O Si O Si O O Si O O Si Si Si O O Si O O O O O Si Si O Si Si O Si Si Si O O O O O O O O O O Hf Hf Hf Hf Hf O Hf O O Hf Hf O O O O O O O O Hf O O O Hf Hf O Hf O O Hf Hf O Hf O O Hf O O O O O O Hf O O Hf Hf Hf O O Hf Hf Hf O Hf O O O O O O O O O Mg O O O V O Mg O V O Mg O Mg Mg O O Mg O O", "tags": "0100001010110000100011001011011001110111011010101010100011111110001101102121212122212111221212222211221212211112222121111221121121112222111112211111111111111111111", "positions_angstrom": [[1.927, 1.31, 7.481], [7.193, 7.945, 9.636], [3.949, 4.829, 5.71], [0.362, 1.265, 5.36], [1.901, 1.433, 5.848], [4.692, 8.739, 5.226], [2.108, 2.772, 14.124], [2.369, 4.428, 5.84], [10.66, 8.527, 15.005], [0.579, 6.617, 7.284], [3.164, 9.434, 11.068], [7.963, 7.099, 13.245], [9.398, 4.539, 7.061], [5.057, 4.369, 7.911], [8.849, 8.543, 5.906], [2.846, 0.21, 5.334], [0.646, 8.13, 12.147], [0.757, 1.27, 8.598], [10.086, 7.746, 5.185], [2.122, 8.178, 5.705], [9.116, 0.845, 12.549], [0.454, 3.451, 11.893], [7.41, 8.107, 5.273], [7.438, 3.297, 8.286], [5.08, 2.787, 9.86], [5.612, 6.641, 6.52], [4.539, 7.953, 9.366], [3.004, 1.38, 10.394], [5.364, 5.053, 6.48], [1.112, 0.346, 12.014], [3.707, 2.776, 10.722], [6.166, 9.104, 7.344], [8.04, 3.655, 6.809], [2.66, 3.993, 10.385], [0.137, 4.91, 9.365], [8.673, 8.384, 9.084], [9.86, 1.13, 7.793], [8.348, 2.195, 13.164], [4.06, 2.787, 12.3], [0.579, 2.484, 9.642], [2.357, 2.89, 5.287], [8.441, 9.922, 9.726], [7.331, 4.607, 11.801], [6.804, 4.389, 5.999], [1.021, 4.18, 10.557], [1.598, 4.3, 7.296], [3.727, 6.999, 11.792], [5.981, 8.136, 6.036], [6.446, 9.503, 11.745], [1.528, 5.65, 5.085], [3.633, 3.376, 13.754], [9.491, 1.085, 6.206], [6.074, 3.803, 9.086], [8.904, 10.156, 5.754], [3.611, 9.394, 7.532], [0.962, 7.053, 5.767], [8.175, 6.041, 12.005], [9.843, 7.584, 9.869], [6.599, 4.755, 10.342], [1.071, 10.439, 9.513], [7.055, 3.507, 16.169], [6.883, 9.492, 10.253], [3.409, 7.929, 10.512], [8.875, 8.168, 7.48], [4.966, 9.235, 8.423], [0.256, 5.11, 7.799], [1.969, 7.545, 9.853], [0.646, 7.258, 10.745], [3.306, 9.262, 5.932], [2.126, 0.1, 10.765], [5.681, 10.279, 9.424], [8.444, 2.309, 5.986], [2.918, 6.614, 22.566], [3.176, 0.241, 18.956], [2.914, 1.365, 22.569], [1.755, 8.47, 17.444], [6.416, 9.054, 22.625], [9.902, 0.227, 18.866], [4.663, 1.404, 20.615], [0.901, 5.768, 14.232], [9.917, 5.243, 21.095], [4.666, 2.658, 22.199], [1.167, 7.906, 22.197], [0.933, 2.031, 18.384], [8.165, 7.907, 22.196], [3.058, 5.922, 18.819], [10.38, 9.28, 17.385], [8.422, 8.718, 17.03], [8.165, 1.407, 20.614], [1.166, 2.656, 22.198], [8.092, 1.222, 18.553], [2.917, 9.055, 22.628], [10.12, 8.034, 18.865], [1.168, 4.128, 20.809], [1.162, 1.406, 20.613], [2.917, 3.806, 22.626], [9.915, 6.611, 22.567], [8.163, 6.656, 20.612], [6.044, 10.015, 15.227], [3.122, 9.902, 17.154], [6.414, 6.613, 22.567], [9.916, 3.802, 22.62], [8.546, 8.618, 13.178], [2.919, 10.493, 21.1], [10.327, 9.705, 13.17], [6.416, 1.364, 22.569], [6.416, 5.243, 21.096], [1.003, 2.739, 16.445], [9.452, 5.348, 18.953], [8.375, 7.106, 18.526], [6.442, 9.465, 17.159], [8.166, 9.38, 20.809], [6.416, 10.493, 21.099], [9.917, 9.051, 22.62], [6.417, 3.805, 22.624], [7.908, 4.186, 18.096], [4.664, 6.654, 20.61], [6.518, 7.871, 18.525], [6.449, 5.344, 18.988], [1.174, 0.451, 17.126], [6.557, 2.669, 18.641], [4.666, 4.128, 20.809], [4.666, 7.905, 22.197], [7.945, 5.84, 16.895], [8.092, 3.152, 11.812], [8.167, 2.658, 22.197], [6.134, 1.669, 15.545], [6.759, 5.327, 15.36], [4.666, 9.378, 20.81], [2.787, 2.818, 18.559], [4.528, 1.944, 18.696], [4.85, 6.606, 18.252], [9.918, 10.493, 21.097], [1.17, 9.379, 20.81], [2.917, 5.242, 21.096], [8.166, 4.129, 20.808], [6.482, 0.02, 18.979], [5.248, 5.853, 16.415], [4.862, 0.869, 17.047], [6.455, 7.08, 13.855], [8.75, 6.352, 14.526], [9.916, 1.361, 22.57], [1.165, 6.654, 20.612], [4.522, 8.498, 17.279], [1.302, 6.831, 18.584], [3.546, 4.989, 13.611], [0.248, 0.626, 14.631], [9.177, 3.075, 14.184], [1.522, 1.481, 15.342], [4.644, 2.855, 14.885], [2.225, 6.197, 12.82], [10.62, 6.461, 16.71], [10.398, 6.8, 15.141], [6.996, 1.495, 13.73], [6.85, 9.921, 13.483], [0.986, 5.768, 11.369], [0.382, 3.837, 13.793], [5.034, 6.085, 12.855], [7.65, 0.787, 16.708], [2.863, 0.42, 15.349], [10.298, 1.743, 11.267], [6.374, 4.625, 13.124], [9.445, 2.766, 18.32]]}, "run_times": ["melt and quench of 2 cells with the learned potential PET-MAD, 64 runs (163 atoms): 3,228 to 6,364 s each on 4 vCPUs (AMD EPYC, Intel Xeon).", "r²SCAN relaxation, 128 runs (163 atoms): 107 to 753 s each on 16 vCPUs (AMD EPYC, Intel Xeon).", "HSE06 single point, 4 runs (163 atoms): 547 to 902 s each on 16 vCPUs (AMD EPYC, Intel Xeon)."]}